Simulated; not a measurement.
{"formula": "K3YBi2S6", "space_group": "C2/m", "property": "refractive index and optical absorption", "method": {"name": "r²SCAN with spin–orbit coupling, by independent particles, with the shift that would give HSE06's gap without the coupling, and without excitons, local fields or phonons", "program": "dft", "known_error": "In our tests it missed 15 measured gaps of compounds of Tl, Pb or Bi by 0.4 eV on average, mostly too low, and eight refractive indices were 4% too high."}, "notes": ["Each transition is smeared by 0.1 eV, which limits how well an onset is placed.", "The remaining notes are on the crystal's structure and ground state.", "Without spin–orbit coupling, the gap in r²SCAN+rVV10 of a compound of Pb, Bi or Po can be far wider than the real one, as it is in PbTe and Bi₂Te₃.", "With spin–orbit coupling a gap in r²SCAN+rVV10 is usually too narrow, so it needn't be nearer the real one than the gap without."], "values": {"refractive_index_at_long_wavelengths": 2.61, "electronic_permittivity": 6.81, "refractive_index_at_589_nm": 2.97, "refractive_index_at_589_nm_by_polarisation": {"perpendicular to the ab plane": 2.68, "along a": 3.11, "along b": 3.11}, "birefringence_at_long_wavelengths": 0.26, "birefringence_at_589_nm": 0.434, "abbe_number": null, "onset_of_direct_absorption_at_1_per_μm_eV": 2.48, "onset_above_band_gap_eV": 0.24, "onset_of_direct_absorption_at_10_per_μm_eV": 2.6, "direct_absorption_at_589_nm_per_μm": 0, "efficiency_of_an_ideal_solar_cell_0.5_μm_thick_by_direct_absorption_percent": 12.6}, "structure": {"cell": {"a": 7.083, "b": 12.266, "c": 7.658, "beta": 107.96}, "sites": [["K", "2a", 0, 0, 0], ["K", "4g", 0, 0.3305, 0], ["Y", "2d", 0, 0.5, 0.5], ["Bi", "4h", 0, 0.1663, 0.5], ["S", "4i", 0.2446, 0, 0.7107], ["S", "8j", 0.2328, 0.3371, 0.7097]], "relaxed_in": "r²SCAN+rVV10", "starting_structure": "a calculated one from the Alexandria database"}, "ground_state": {"method": "r²SCAN+rVV10", "program": "dft", "energy_above_hull_meV_per_atom": 0, "magnetic_order": "none"}, "notes_on_the_results": {"notes": ["Every transition is moved up by 0.33 eV, which without the coupling would make the least direct gap 2.84 eV, as in HSE06. The coupling narrows r²SCAN's least direct gap by 0.61 eV, to 1.90 eV, which the shift makes 2.24 eV. It narrows r²SCAN's band gap by 0.61 eV, and the same change turns the 2.84 eV in HSE06 into 2.23 eV.", "The polarisations' onsets lie close together: their spread, from where one reaches 1 per μm to where all do, is 0.06 eV.", "Up to 9 eV, the mean ε₂, smoothed by 0.1 eV, has 5 peaks, of which the lowest in energy and the most prominent are 6.0 at 2.8 eV, 9.6 at 3.6 eV, 9.5 at 5.4 eV and 5.6 at 7.3 eV.", "The mean index rises by 0.7542 from 656 to 486 nm, for an Abbe number of 2.6, which doesn't count, since the crystal absorbs at or near those wavelengths.", "Sunlight (AM1.5G) offers 10.0 mA/cm² above the band gap of 2.23 eV, of which a film 500 nm thick on a mirror, with no reflection at its front, absorbs 7.1. With only the radiative loss of a perfect absorber with that gap, a film's efficiency would be 12.6%.", "Without the coupling, by the same functional and shift, absorption would reach 1 per μm at 3.24 eV, which is 0.40 eV above its band gap of 2.84 eV; the index at 589 nm would be 2.74; the Abbe number would be 9.1; a film's efficiency would be 2.5%."]}, "run_times": {"this_property": ["r²SCAN single point, 2 runs (12 atoms): 10 s (30 k-points) and 25 s (135 k-points) on 4 vCPUs (Intel Xeon).", "r²SCAN single point with band energies (12 atoms, 30 k-points, bands at 76 k-points): 5 s on 16 vCPUs (AMD EPYC).", "r²SCAN single point with band energies (12 atoms, 30 k-points, bands at 46 k-points): 23 s on 4 vCPUs (Intel Xeon).", "HSE06 single point with band energies (12 atoms, 30 k-points, bands at 5 k-points): 10 s on 16 vCPUs (AMD EPYC).", "r²SCAN+SOC single point with band energies (12 atoms, 30 k-points, with a search for the band edges over many further k-points): 14 s on 16 vCPUs (AMD EPYC).", "r²SCAN+SOC single point with independent-particle optics (12 atoms, 36 k-points, 972-point k-mesh for the optics, 230 bands): 3.9 min on 16 vCPUs (Intel Xeon).", "r²SCAN single point with independent-particle optics (12 atoms, 36 k-points, 972-point k-mesh for the optics, 115 bands): 66 s on 16 vCPUs (Intel Xeon).", "r²SCAN single point with independent-particle optics (12 atoms, 63 k-points, 115 bands, k·p interpolation between the k-points): 85 s on 4 vCPUs (Intel Xeon).", "Together these used 98 vCPU-minutes."]}}